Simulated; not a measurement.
{"formula": "V12Pt3Al", "space_group": "Pmmm", "property": "electric field gradients and quadrupole couplings", "method": {"name": "r²SCAN", "program": "dft", "known_error": "These runs use the DFT code's usual PAW data, as the ground state did."}, "notes": ["The gradients are for atoms at rest. Vzz is the tensor's principal value of largest size. A coupling is the size of eQVzz/h, for the isotope's tabulated quadrupole moment Q (Stone, IAEA, INDC(NDS)-0833, 2021). A site's number counts its element's sites in the structure's order.", "Spin–orbit coupling is left out, which can move the gradients at and beside Pt. In our tests it moved some heavy elements' by next to nothing, and Bi's in Bi₂Se₃ by over half.", "The gradients are those of the magnetic state, whose order, uneven filling of the orbitals or slight distortion can give a site a gradient or an asymmetry that the structure's symmetry forbids. Where it makes a site's atoms differ, the largest is given. An NQR line leaves out the hyperfine field of that order, which would split it."], "caution": "Some of these results are doubtful; see the notes after them.", "values": {"sites": {"V1": {"Vzz_1e21_V_per_m2": -0.38, "asymmetry": 0.01, "isotope": "51V", "quadrupole_coupling_size_MHz": 0.484, "highest_NQR_line_MHz": 0.104}, "V2": {"Vzz_1e21_V_per_m2": 1.69, "asymmetry": 0.91, "isotope": "51V", "quadrupole_coupling_size_MHz": 2.13, "highest_NQR_line_MHz": 0.416}, "V3": {"Vzz_1e21_V_per_m2": 1.31, "asymmetry": 0.57, "isotope": "51V", "quadrupole_coupling_size_MHz": 1.65, "highest_NQR_line_MHz": 0.341}, "V4": {"Vzz_1e21_V_per_m2": 0.51, "asymmetry": 0.44, "isotope": "51V", "quadrupole_coupling_size_MHz": 0.644, "highest_NQR_line_MHz": 0.135}, "V5": {"Vzz_1e21_V_per_m2": -0.78, "asymmetry": 0.97, "isotope": "51V", "quadrupole_coupling_size_MHz": 0.976, "highest_NQR_line_MHz": 0.188}, "Pt1": {"Vzz_1e21_V_per_m2": -2.32, "asymmetry": 0.36, "Vzz_axis": "along a"}, "Pt2": {"Vzz_1e21_V_per_m2": -0.7, "asymmetry": 0.86, "Vzz_axis": "along b"}, "Al": {"Vzz_1e21_V_per_m2": 0.27, "asymmetry": 0.12, "isotope": "27Al", "quadrupole_coupling_size_MHz": 0.956, "highest_NQR_line_MHz": 0.286}}}, "structure": {"cell": {"a": 4.769, "b": 4.782, "c": 9.579}, "sites": [["V", "2i", 0.2498, 0, 0], ["V", "2j", 0.2515, 0, 0.5], ["V", "2r", 0, 0.5, 0.1211], ["V", "2r", 0, 0.5, 0.3699], ["V", "4v", 0.5, 0.2491, 0.2525], ["Pt", "1f", 0.5, 0.5, 0], ["Pt", "2q", 0, 0, 0.2485], ["Al", "1h", 0.5, 0.5, 0.5]], "relaxed_in": "r²SCAN", "starting_structure": "a guess, made by putting other elements into another crystal's structure, and relaxing or resizing it with learned potentials"}, "ground_state": {"method": "r²SCAN", "program": "dft", "energy_above_hull_meV_per_atom": 22, "magnetic_order": "antiferromagnetic", "kind_of_order_is_decided_in_this_method": false}, "notes_on_the_results": {"notes": ["At Pt2, a coarser mesh of k-points changes the gradient by 11%.", "By Löwdin's projections in the DFT code, Pt1's d orbitals hold 8.78 electrons, and dxy + dx²−y² − (dxz + dyz)/2 − dz² is +0.02, with z along the axis of Vzz; Pt2's d orbitals hold 8.75 electrons, and dxy + dx²−y² − (dxz + dyz)/2 − dz² is 0.00, with z along the axis of Vzz. These counts move charge from anions to cations, so they compare only between sites with like neighbours, and to about 0.03 electron. A positive imbalance makes Vzz more positive, but uneven p orbitals, which aren't counted, often outweigh it.", "The gradient at Pt1 and Pt2 is what is left of large parts that cancel.", "At V1, V2, V3, V4, V5 and Al, a coarser mesh of k-points may change the gradient by up to a quarter, or by 0.04 × 10²¹ V/m² where it is small.", "We haven't compared a gradient at Pt1 and Pt2 with measurement, so the known error doesn't cover it.", "Where the asymmetry is near 1, Vzz's sign and axis say little.", "The remaining notes are on the crystal's structure and ground state.", "The magnetic order is undecided, since the lowest states are too close to rank with confidence. DFT often gives a metal weak moments that the real one lacks, so this one's may not be real."]}, "run_times": {"this_property": ["r²SCAN single point with electric field gradients (16 atoms, 900 k-points, spin-polarised): 22 min on 16 vCPUs (Intel Xeon).", "r²SCAN single point with electric field gradients on a coarser k-mesh as a check (16 atoms, 448 k-points, spin-polarised): 9.3 min on 16 vCPUs (Intel Xeon).", "r²SCAN single point (16 atoms, 448 k-points, spin-polarised): 5.6 min on 16 vCPUs (AMD EPYC).", "Together these used 9.7 vCPU-hours."]}}